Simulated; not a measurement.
{"formula": "WSe2", "space_group": "P6_3/mmc", "property": "point defect", "of": {"defect": "Zn on W's site"}, "method": {"name": "r²SCAN+rVV10 supercell at one k-point, searched from several starting structures in PBEsol, corrected for its size, and set against HSE06's band edges, with the energies of the states that are stable or nearly so from a larger supercell of 114 atoms", "program": "VASP 6.6.1, with our DFT code for the band edges and the permittivity, and pydefect 0.10.1 for the correction", "known_error": "This sort of defect wasn't checked systematically, but donors' levels deeper than 0.1 eV were 0.4 eV from measured ones on average, and anion vacancies' 0.6 eV; formation energies were 0.5 eV off for Schottky and Frenkel pairs, nearly all in halides, and a like calculation of neutral oxygen vacancies was 0.8 eV off; those tests had no larger supercell."}, "notes": ["Charges from +2 to −2 were calculated, in a supercell of 54 atoms whose images lie 9.9 Å apart. There, at one mean-value k-point, away from Γ, VASP relaxed 20 defect structures with PBEsol, and then, with r²SCAN+rVV10, the best at each charge that the defect held. A relaxation stops, often at its first step in the second functional, once it is predicted to gain under 4 meV more in the first or 8 meV in the second, and that gain is counted. One that runs out of steps may have up to 50 meV left. The size correction (after Kumagai and Oba) uses a static permittivity of 6.4 to 14.6 by axis.", "The remaining notes are on the crystal's structure and ground state.", "The gap in r²SCAN+rVV10 is typically 20 to 30% too narrow, by our tests."], "caution": "Some of these results are doubtful; see the notes after them.", "values": {"host_band_gap_eV": 1.5, "stable_charges": [1, 0, -1, -2], "further_charges_may_be_stable": true, "transition_levels": [{"charges": "+1/0", "above_valence_band_eV": 0.05, "below_conduction_band_eV": 1.45}, {"charges": "0/-1", "above_valence_band_eV": 0.37, "below_conduction_band_eV": 1.13}, {"charges": "-1/-2", "above_valence_band_eV": 1.1, "below_conduction_band_eV": 0.4}], "formation_energy_with_fermi_level_at_valence_band_top_eV": {"+2": 4.25, "+1": 3.88, "0": 3.92, "-1": 4.29, "-2": 5.39}, "formation_energy_with_fermi_level_in_mid_gap_eV": 3.54, "growth_for_these_energies": {"favours_the_defect": "most", "chemical_potentials_from_elements_at_0_K_eV": {"Zn": -1.66, "W": -1.84}, "in_equilibrium_with": ["elemental Se", "solid ZnSe from the Materials Project"]}, "unpaired_electrons": {"+1": 1, "0": null, "-1": null, "-2": null}, "capture_of_a_carrier": {"charge_before": -2, "captures": "hole", "zero_phonon_line_eV": 1.1, "relaxation_energy_eV": 0.04, "mean_phonon_energy_meV": null, "huang_rhys_factor": null, "classical_barrier_to_nonradiative_capture_eV": null, "emission_peak_if_radiative_eV": 1.06, "emission_width_at_300_K_eV": 0.11}}, "structure": {"cell": {"a": 3.3, "c": 13.149}, "sites": [["W", "2c", "1/3", "2/3", 0.25], ["Se", "4f", "1/3", "2/3", 0.6233]], "relaxed_in": "r²SCAN+rVV10", "starting_structure": "a measured one from the Crystallography Open Database"}, "ground_state": {"method": "r²SCAN+rVV10", "program": "our DFT code", "energy_above_hull_meV_per_atom": 0, "magnetic_order": "none"}, "notes_on_the_results": {"notes": ["Aligned by the mean electrostatic potential, HSE06's valence-band top lies 0.18 eV below r²SCAN+rVV10's, and its conduction-band bottom 0.20 eV above r²SCAN+rVV10's, whose gap is 1.12 eV with the supercell's settings. These values leave out spin–orbit coupling, which narrows the ground state's gap by 0.08 eV. Unless it is said below, a deep level stays put while those edges move, so its depth changes by that edge's shift.", "With r²SCAN+rVV10, VASP also relaxed the states that are stable or nearly so in a larger supercell, of 114 atoms whose images lie 14.4 Å apart, and corrected them likewise. That changed their energies by +0.11 eV at +1, +0.18 eV at 0, 0.00 eV at −1 and +0.02 eV at −2. The results include those changes, while the structures, the relaxation that follows a capture and any other state's energy are the first cell's. Counting from the valence-band top, the first cell alone gave (0/−1) at 0.55 eV; (−1/−2) at 1.08 eV. A still larger cell might move (0/−1) by up to as much again, either way.", "At a charge of −2, with two unpaired electrons and 76% of the atoms' spin on five W, it has 6 Se at 2.56 to 2.59 Å, where W had 6 Se at 2.53 Å. At a charge of −1, with one unpaired electron and 72% of the atoms' spin on three W, it has 6 Se at 2.56 to 2.63 Å, where W had 6 Se at 2.53 Å. At a charge of 0, it has 6 Se at 2.58 to 2.61 Å, where W had 6 Se at 2.53 Å. At a charge of +1, with one unpaired electron and 44% of the atoms' spin on two Se, it has 6 Se at 2.53 to 2.73 Å, where W had 6 Se at 2.53 Å.", "At a charge of −2 the defect can capture a hole from the valence-band top, which frees 1.10 eV. The atoms then move, by 1.5 amu^½ Å in mass-weighted distance, and give 0.04 eV to phonons, so the emission peaks at 1.06 eV. They relax too little within the cell for the phonons' energy to be told from noise, but by a classical estimate the band is 0.11 eV wide at half its height at 300 K. As it came, that energy is 17 meV, for a Huang–Rhys factor of 2.4, which is only for information. The two states' parabolas cross 6.9 eV up, which is the classical barrier to capture without light. Any error in HSE06's gap passes into these energies. With so little relaxation the barrier can't be told from noise either. In our tests in GaN, this method's emission peaks were 0.15 to 0.9 eV too low.", "The spin isn't settled, since in the first supercell, with two unpaired electrons the charge of 0 lies only about 0.15 eV higher than with none; and with three unpaired electrons the charge of −1 lies only about 0.13 eV higher than with one; and with no unpaired electrons the charge of −2 lies only about 0.05 eV higher than with two.", "At a charge of +2, where it isn't stable, the last carriers may be the band's own, which only so small a cell holds near the defect. The level (+1/0) lies inside r²SCAN's own valence band, and would leave the gap if it moved with that edge to HSE06's. The level (+1/0) lies so near the valence-band top that the charge +1 may not be stable. No charge more negative than −2 was calculated, though it may reach one, so a level may be missing, and the formation energy too high. This Zn has four valence electrons fewer than the W that it replaces, so the defect could take electrons as far as a charge of −4, and may well have further acceptor levels. Each charge's spin was chosen at a k-point that splits degenerate levels, and in PBEsol unless another came close there, so a higher one may be the true one. This Zn has no valence electron left to give once the defect's charge is −2, so at 0 the further holes are on the host's atoms. Only the nearest neighbours are listed, so longer bonds may be left out.", "The functionals r²SCAN+rVV10, HSE06 and DD-RSH-CAM agree that this defect can turn negative (an acceptor level), but not on whether it can also turn positive (a donor level): in r²SCAN+rVV10 and DD-RSH-CAM it is stable at a charge of +1, 0, −1 and −2; in HSE06 at 0, −1 and −2. A level counts here however deep it is, and needn't dope the crystal. Further charges may be stable in each. Of the levels that can be compared, (−1/−2) differs most: r²SCAN+rVV10, HSE06 and DD-RSH-CAM put it 73%, 79% and 79% of the way up their gaps, and differ by 6% of the gap. These results aren't independent: each hybrid starts from r²SCAN+rVV10's structures and spins and tries no other charge, and r²SCAN+rVV10 takes HSE06's band edges.", "Across a series of dopants on W's site in this crystal, r²SCAN+rVV10, HSE06 and DD-RSH-CAM mostly agree on the trend of the levels that all three give as values. Among 15 dopants, 109 pairs of those levels have the same charges and lie at least 5% of the gap apart in some functional, and all three put 108 of these pairs in the same order. That leaves out any level that one of them doesn't settle, on which they may agree less. On whether a dopant can turn positive, negative, both or neither anywhere in the gap, they agree for 13 of the 15 whose stable charges all three give."]}, "run_times": {"this_property": ["Our DFT code, r²SCAN single point, 2 runs (6 atoms): 4 s (363 k-points) and 6 s (98 k-points) on 4 vCPUs.", "Our DFT code, r²SCAN single point with band energies, 3 runs (6 atoms): from 4 s (98 k-points, bands at 27 k-points) to 15 s (243 k-points, bands at 4 k-points) on 4 vCPUs, summing to 28 s.", "Our DFT code, HSE06 single point with band energies (6 atoms, 128 k-points, bands at 3 k-points): 21 s on 16 vCPUs (AMD EPYC).", "Our DFT code, r²SCAN DFPT Γ-point phonons, permittivity and Born charges with their ground state (6 atoms, 128 k-points, further k-points of its own for the field's response): 44 s on 4 vCPUs (AMD EPYC 9R45).", "pydefect, finite-size charge corrections, 25 runs: 2 to 3 s each on 4 vCPUs (AMD EPYC), summing to 56 s.", "Its runs, timed or not, include those on the perfect crystal, and any on an element, but not those behind its hull of competing phases."]}}